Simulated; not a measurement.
{"formula": "C7H15NO4", "space_group": "P2_1", "property": "Bader charges", "method": {"name": "r²SCAN+rVV10, with Bader's analysis of the density", "program": "our DFT code", "known_error": "In our tests on over 100 crystals, our DFT code's and VASP's mean charges of an element differed by 0.01 e in the median, and by about 0.3 e at most, in perchlorates, where our DFT code's match a calculation with all the electrons."}, "notes": ["Sites are numbered by element in the order of the structure's list, and are given only where an element's atoms differ by 0.05 e or more.", "A Bader charge is not an oxidation state: in a salt it's usually smaller, and in an alloy it also counts how the atoms share the space.", "Our own script averages the atoms' charges, and gives any maximum of the density on a bond between two like atoms of a non-metal or metalloid to those atoms.", "The remaining notes are on the crystal's structure and ground state.", "In a crystal of molecules, the gap in r²SCAN+rVV10 was typically 35 to 45% narrower than by G₀W₀ in our tests."], "structure": {"cell": {"a": 5.966, "b": 7.05, "c": 9.842, "beta": 105.64}, "sites": [["C", "2a", 0.0173, 0, 0.2238], ["C", "2a", 0.1152, 0.3451, 0.2849], ["C", "2a", 0.1278, 0.9239, 0.7813], ["C", "2a", 0.1745, 0.3069, 0.4437], ["C", "2a", 0.2041, 0.1905, 0.0774], ["C", "2a", 0.374, 0.1584, 0.4694], ["C", "2a", 0.4122, 0.1207, 0.3248], ["H", "2a", 0.0285, 0.1822, 0.5749], ["H", "2a", -0.0107, 0.9898, 0.3281], ["H", "2a", 0.0315, 0.2097, 0.0062], ["H", "2a", 0.1024, 0.8727, 0.2], ["H", "2a", 0.1462, 0.5274, 0.8542], ["H", "2a", 0.2374, 0.4503, 0.2644], ["H", "2a", 0.2334, 0.4394, 0.4998], ["H", "2a", 0.285, 0.064, 0.0482], ["H", "2a", 0.314, 0.3139, 0.0778], ["H", "2a", 0.3187, 0.0309, 0.5145], ["H", "2a", 0.3641, 0.732, 0.056], ["H", "2a", 0.4599, 0.9761, 0.3049], ["H", "2a", 0.4634, 0.7193, 0.6996], ["H", "2a", 0.4509, 0.1516, 0.813], ["H", "2a", 0.4665, 0.7101, 0.457], ["O", "2a", 0.0257, 0.7403, 0.5197], ["O", "2a", 0.1631, 0.084, 0.7331], ["O", "2a", 0.2686, 0.8349, 0.8761], ["O", "2a", 0.3859, 0.6929, 0.1533], ["N", "2a", 0.1794, 0.1628, 0.2225]], "relaxed_in": "r²SCAN+rVV10", "starting_structure": "a measured one from the Crystallography Open Database"}, "values": {"mean_charges_e": {"C": 0.46, "H": 0.19, "O": -1.26, "N": -1.02}, "charges_of_unlike_sites_e": {"C1": 0.21, "C2": 0.21, "C3": 1.79, "C4": 0.56, "C5": 0.23, "C6": -0.02, "C7": 0.23, "H1": 0.63, "H2": 0.09, "H3": 0.08, "H4": 0.1, "H5": 0.09, "H6": 0.11, "H7": 0.04, "H8": 0.09, "H9": 0.1, "H10": 0.06, "H11": 0.61, "H12": 0.09, "H13": 0.08, "H14": 0.63, "H15": 0.04, "O1": -1.19, "O2": -1.28, "O3": -1.29, "O4": -1.27}, "mean_basin_volumes_Å3": {"C": 7.4, "H": 4.8, "O": 16.8, "N": 7.2}}, "ground_state": {"method": "r²SCAN+rVV10", "program": "our DFT code", "energy_above_hull_meV_per_atom": 137, "magnetic_order": "none"}, "run_times": {"this_property": ["Our DFT code, r²SCAN+rVV10 single point with Bader charges (54 atoms, 108 k-points): 25 s on 16 vCPUs (AMD EPYC)."]}}